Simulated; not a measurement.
{"formula": "Ag3GaAl6", "space_group": "P-3m1", "property": "plasma frequency and Fermi velocity", "method": {"name": "r²SCAN", "program": "The DFT code and BoltzTraP2 26.3.1", "known_error": "In our tests on 28 metals, its plasma frequencies missed the measured ones by 13% in the median and were mostly too high, most of all in the magnets Fe and FeSn, at 1.7 and 2.6 times the measured."}, "notes": ["BoltzTraP2 interpolated the bands from 8055 irreducible k-points. The sums over the Fermi surface are at 300 K, without spin–orbit coupling. The plasma frequency is Drude's, unscreened. All electrons are taken to have one mean free path λ, which isn't calculated. Correlations that make electrons heavier are left out."], "structure": {"cell": {"a": 2.917, "c": 22.348}, "sites": [["Ag", "1a", 0, 0, 0], ["Ag", "2c", 0, 0, 0.2966], ["Ga", "1b", 0, 0, 0.5], ["Al", "2d", "1/3", "2/3", 0.0985], ["Al", "2d", "1/3", "2/3", 0.3983], ["Al", "2d", "1/3", "2/3", 0.8021]], "relaxed_in": "r²SCAN", "starting_structure": "a calculated one from the Alexandria database"}, "values": {"plasma_frequency_eV": 7.63, "rms_fermi_velocity_1e5_m_per_s": 10.9, "resistivity_times_mean_free_path_1e-16_ohm_m2": 9.9, "lowest_plasma_frequency_eV": 6.35, "highest_plasma_frequency_eV": 8.2, "resistivity_times_mean_free_path_along_best_axis_1e-16_ohm_m2": 8.77, "resistivity_times_mean_free_path_along_worst_axis_1e-16_ohm_m2": 13.3}, "ground_state": {"method": "r²SCAN", "program": "dft", "energy_above_hull_meV_per_atom": 44, "magnetic_order": "none"}, "notes_on_the_results": {"notes": ["The plasma frequency is 8.20 eV in the ab plane and 6.35 along c, with a root mean square of 7.63. On their own k-mesh, these sums have 0.31 states per eV and atom at the Fermi level.", "The resistivity times λ is 8.77 × 10⁻¹⁶ Ω m² in the ab plane and 13.3 along c, with a harmonic mean of 9.90."]}, "run_times": {"this_property": ["r²SCAN single point with band energies (10 atoms, 392 k-points, bands at 61 k-points): 16 s on 4 vCPUs (AMD EPYC).", "r²SCAN single point with band energies, 17 runs (10 atoms, 392 k-points): from 8 s (bands at 144 k-points) to 28 s (bands at 1,343 k-points) on 16 vCPUs (AMD EPYC), summing to 4.7 min.", "BoltzTraP2, band interpolation and Boltzmann transport, 5 runs (10 atoms, 8 bands): from 11 s (61 irreducible k-points) to 58 s (2,740 irreducible k-points) on 4 vCPUs (AMD EPYC), summing to 1.9 min.", "BoltzTraP2, band interpolation and Boltzmann transport (10 atoms, 8 bands, 8,055 irreducible k-points): 3.9 min on 32 vCPUs (AMD EPYC).", "Together these used 3.5 vCPU-hours."]}}